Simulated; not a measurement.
{"formula": "CeMnCl6", "space_group": "C2/m", "property": "magnetocrystalline anisotropy and orbital moments", "method": {"name": "r²SCAN with spin–orbit coupling, in the projected form, by second variation", "program": "dft", "known_error": "On insulators with first-row d³ or high-spin d⁵ ions in our tests, it missed the measured anisotropy by up to 0.35 meV per magnetic atom. On eight of those in the DFT code, second variation missed by up to 0.13 meV, which was half of that crystal's measured value, and gave the wrong sign for one with a tiny anisotropy. r²SCAN has no unique form for spins that can tilt. On 60 random magnets with small cells, in the DFT code but with older PAW data and coarser k-meshes, the spin–orbit part in its multicollinear form, which we trust less, differed from the projected form's by a median of 21%, and had the other sign for 6. In the projected form, second variation came within 10% of self-consistent runs for 56 of the 58 of those that had both."}, "notes": ["These values belong to the calculated collinear order, which may well not be the real one, and another order would have others.", "The anisotropy field is 2K/M, the magnetic hardness is √(K/μ₀M²), and the bound on the energy product is for a coercivity as large as that field.", "The anisotropy is for 0 K, and includes the dipolar energy. We haven't tested the orbital moments against measurements.", "An element's sites are numbered as they come in the structure.", "The remaining notes are on the crystal's structure and ground state.", "In our tests on five chlorides and bromides, the gap in r²SCAN with a U was up to 1.5 eV too narrow.", "r²SCAN+U+rVV10 can choose the wrong magnetic order, or give one to a crystal that really has none."], "caution": "Some of these results are doubtful; see the notes after them.", "values": {"anisotropy_constant_MJ_per_m3": 0.13, "anisotropy_energy_meV_per_magnetic_atom": 0.17, "easy_axis": "[1 0 0.98]", "hard_axis": "[−0.95 0 1]", "direction_is_clear_of_the_known_error": false, "anisotropy_field_T": 1.2, "magnetic_hardness_parameter": 1.45, "bound_on_the_energy_product_kJ_per_m3": 15, "spin_magnetisation_T": 0.27, "orbital_moments_μB": {"spins along [1 0 0.98]": {"Ce": -0.085, "Mn": 0.004, "Cl1": -0.003}, "spins along b": {"Ce": -0.052, "Mn": 0.005, "Cl1": -0.003}}}, "structure": {"cell": {"a": 6.396, "b": 10.895, "c": 6.39, "beta": 107.26}, "sites": [["Ce", "2a", 0, 0, 0], ["Mn", "2d", 0, 0.5, 0.5], ["Cl", "4i", 0.2515, 0, 0.7445], ["Cl", "8j", 0.2372, 0.339, 0.7404]], "relaxed_in": "r²SCAN+U+rVV10 (U = 1.7 eV on Mn)", "starting_structure": "a calculated one from the Alexandria database"}, "ground_state": {"method": "r²SCAN+U+rVV10", "program": "dft", "energy_above_hull_meV_per_atom": 43, "magnetic_order": "ferromagnetic", "kind_of_order_is_decided_in_this_method": false}, "notes_on_the_results": {"notes": ["Spin–orbit coupling is added to the collinear state by second variation. In r²SCAN the spin moments within atomic spheres are Ce 0.17, Mn 4.38 μB. This calculation leaves out the U, so its moments and gap differ from the ground state's. Without spin–orbit coupling, and on a rough k-mesh, the gap is about 0.5 eV.", "The easiest direction comes out as [1 0 0.98]. Spins along b cost 0.166 meV per magnetic atom more, and along [−0.95 0 1], the hardest, 0.335. The barrier between the first two is K = 0.125 MJ/m³. In our tests on insulators semilocal functionals have missed by as much as this K, so which direction is easiest is in some doubt.", "In meV per magnetic atom, the energy along b less that along [1 0 0.98] is made of +0.166 from spin–orbit coupling in second variation and +0.001 from the dipolar fields between the atoms (without a sample's shape). Half the change in each element's spin–orbit energy is Ce +0.167, Mn +0.026, Cl −0.008. That splits what two elements cause together equally between them, and would add up to the first part if second order were exact.", "Orbital moments are means over a site's atoms, projected on orthogonalised (Löwdin) atomic orbitals, in second variation, and positive where parallel to the atom's spin.", "The dipolar part is summed over the spin density of the run without spin–orbit coupling. It leaves out each atom's field on itself, taking an atom to be all the points that lie nearest to it. With touching spheres as the atoms, it would be +0.000 meV per magnetic atom, in place of +0.001.", "In its projected form, r²SCAN sees the spin density only along the direction that is being tested, so a tilt of the spins away from that direction has no exchange field.", "The finest k-mesh has 672 points, with a smearing of 0.05 eV. The directions are compared by their free energies at that smearing. The PAW data and the cutoff, of 528 eV, are the defaults of the DFT code.", "The remaining notes are on the crystal's structure and ground state.", "The magnetic order is undecided, since the lowest states are too close to rank with confidence.", "The gap depends on the order: in r²SCAN+U+rVV10 and on the same k-points, another state, with opposed spins and no net moment, has a gap that is 0.06 eV wider."]}, "run_times": {"this_property": ["r²SCAN single point (8 atoms, 84 k-points, spin-polarised): 69 s on 4 vCPUs (Intel Xeon).", "NumPy and SciPy, dipolar sum over the spin density: 6 s on 4 vCPUs (Intel Xeon).", "r²SCAN single point with force-theorem magnetic anisotropy, continued from the converged state (8 atoms, 84 k-points, 672-point k-mesh for the non-self-consistent bands, spin-polarised): 3.0 min on 4 vCPUs (Intel Xeon).", "Together these used 17 vCPU-minutes."]}}